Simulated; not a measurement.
{"formula": "Gd3NbO7", "space_group": "Cmcm", "property": "lattice thermal conductivity", "of": {"temperature_K": 300}, "method": {"name": "harmonic phonons by finite displacements in r²SCAN", "program": "Our DFT code for the forces and phonopy 4.13 for the interpolation, with our own scripts for the force constants and sums", "known_error": "In our tests of r²SCAN, 11 of 136 crystals with a measured structure had an imaginary mode, and in 7 crystals whose lowest mode was at 20i to 73i cm⁻¹, VASP's lay within 9 cm⁻¹ of it."}, "notes": ["Wavevectors q are in the reciprocal axes of the conventional cell.", "The remaining notes are on the crystal's structure and ground state.", "A crystal with this formula and space group has been made, but this one began from another, predicted structure, and needn't have the same arrangement of atoms.", "The gap in r²SCAN is typically 20 to 30% too narrow, by our tests.", "r²SCAN can choose the wrong magnetic order, or give one to a crystal that really has none."], "caution": "Some of these results are doubtful; see the notes after them.", "values": {"conductivity_W_per_m_K": null}, "structure": {"cell": {"a": 10.696, "b": 7.357, "c": 7.545}, "sites": [["Gd", "4a", 0, 0, 0], ["Gd", "8g", 0.2278, 0.292, 0.25], ["Nb", "4b", 0, 0.5, 0], ["O", "4c", 0, 0.4233, 0.25], ["O", "8g", 0.1317, 0.0226, 0.25], ["O", "16h", 0.1281, 0.3093, 0.5361]], "relaxed_in": "r²SCAN", "starting_structure": "a calculated one from the Alexandria database"}, "ground_state": {"method": "r²SCAN", "program": "our DFT code", "energy_above_hull_meV_per_atom": 16, "magnetic_order": "ferrimagnetic", "kind_of_order_is_decided_in_this_method": false}, "notes_on_the_results": {"notes": ["No conductivity was calculated, since the Boltzmann equation needs every phonon to be real.", "There are imaginary modes at 6 of the 6 wavevectors that were calculated. The lowest calculated mode is 85i cm⁻¹ at the zone-boundary point q = (1, 0, 0). It has 77% of its kinetic energy on Gd and 22% on O, and moves the atoms mostly along b. Gd moves furthest. So the crystal would distort at 0 K, unless zero-point motion prevents it. Heat can make such a structure stable, which harmonic phonons can't show.", "The remaining notes are on the crystal's structure and ground state.", "The crystal lies 16 meV per atom above another structure of this formula, one from the Materials Project in space group C222_1.", "The magnetic order is undecided, since the lowest states are too close to rank with confidence.", "The gap depends on the order: in r²SCAN and on the same k-points, another state, with opposed spins and no net moment, has a gap that is 0.24 eV wider."]}, "run_times": {"this_property": ["Our DFT code, r²SCAN single point (22 atoms, 64 k-points, spin-polarised): 66 s on 4 vCPUs (AMD EPYC).", "Our DFT code, r²SCAN single point, 90 runs (spin-polarised): from 28 s (22 atoms, 64 k-points) to 1.9 min (44 atoms, 32 k-points) on 16 vCPUs (AMD EPYC), summing to 96 min.", "Our DFT code, PBEsol single point (22 atoms, 36 k-points, spin-polarised): 17 s on 4 vCPUs (AMD EPYC).", "Our DFT code, PBEsol single point (22 atoms, 128 k-points, spin-polarised): 14 s on 16 vCPUs (AMD EPYC).", "Our DFT code, PBEsol relaxation (22 atoms, 36 k-points, spin-polarised, 6 steps): 16 s on 16 vCPUs (AMD EPYC).", "Our DFT code, PBEsol single point with band energies, 2 runs (22 atoms, 128 k-points, spin-polarised): 16 s (bands at 8 k-points) and 22 s (bands at 53 k-points) on 16 vCPUs (AMD EPYC).", "Our DFT code, PBEsol DFPT permittivity and Born charges with their ground state (22 atoms, 48 k-points, further k-points of its own for the field's response, spin-polarised): 75 s on 16 vCPUs (AMD EPYC).", "phonopy, phonon spectrum and thermal properties from given force constants (22 atoms): 5 s on 4 vCPUs (AMD EPYC).", "phonopy, phonon density of states from given force constants (22 atoms): 2 s on 4 vCPUs (AMD EPYC).", "Together these used 26 vCPU-hours."]}}